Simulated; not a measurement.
{"series": "The Σ51 (117)[1-10] symmetric tilt boundary in fcc crystals", "what_changes": "the crystal", "about": "These values are gathered from the members' own records, and the series may have further members that aren't given here. A pair of members is compared in the methods that have both. The methods disagree on it if two put it in opposite orders, each by more than any stated margin, and it's otherwise too close to tell if one is within that margin. Signs are counted likewise. A percentage is null where the mean size is within the margin. Agreement between methods doesn't show that they're right.", "quantities": [{"quantity": "the boundary's energy, in J/m²", "methods_and_checks": [{"for": ["Ag", "Al", "Au", "Cu", "Ir", "Rh"], "about": "DFT at 0 K in the DFT code, on the lowest form that a search with potentials found, but for any that was set aside. r²SCAN relaxed it, and PBEsol and RPBE are single points, scaled to their own bulk volumes. The parted faces keep the boundary's repeat, with no larger reconstruction, and may keep part of the boundary. This sort missed its lab check, of clean boundaries in metals. The median of three of our higher-energy boundaries stood for a polycrystal. The energies were measured hot, and ours are at 0 K. Works of separation are unchecked."}, {"for": ["Co", "Ni", "Pd", "Pt"], "about": "DFT at 0 K in the DFT code, on the lowest form that a search with potentials found, but for any that was set aside. The parted faces keep the boundary's repeat, with no larger reconstruction, and may keep part of the boundary. This sort missed its lab check, of clean boundaries in metals. The median of three of our higher-energy boundaries stood for a polycrystal. The energies were measured hot, and ours are at 0 K. Works of separation are unchecked."}], "members": [{"member": "Ag", "r²SCAN": 0.443, "PBEsol": 0.531, "RPBE": 0.35}, {"member": "Al", "r²SCAN": 0.605, "PBEsol": 0.502, "RPBE": 0.45}, {"member": "Au", "r²SCAN": 0.342, "PBEsol": 0.459, "RPBE": 0.287}, {"member": "Co"}, {"member": "Cu", "r²SCAN": 0.809, "PBEsol": 0.835, "RPBE": 0.654}, {"member": "Ir", "r²SCAN": 1.728, "PBEsol": 1.858, "RPBE": 1.575}, {"member": "Ni"}, {"member": "Pd"}, {"member": "Pt"}, {"member": "Rh", "r²SCAN": 1.437, "PBEsol": 1.575, "RPBE": 1.29}]}, {"quantity": "the work of separation, in J/m²", "methods_and_checks": [{"for": ["Ag", "Al", "Au", "Cu", "Ir", "Rh"], "about": "DFT at 0 K in the DFT code, on the lowest form that a search with potentials found, but for any that was set aside. r²SCAN relaxed it, and PBEsol and RPBE are single points, scaled to their own bulk volumes. The parted faces keep the boundary's repeat, with no larger reconstruction, and may keep part of the boundary. This sort missed its lab check, of clean boundaries in metals. The median of three of our higher-energy boundaries stood for a polycrystal. The energies were measured hot, and ours are at 0 K. Works of separation are unchecked."}, {"for": ["Co", "Ni", "Pd", "Pt"], "about": "DFT at 0 K in the DFT code, on the lowest form that a search with potentials found, but for any that was set aside. The parted faces keep the boundary's repeat, with no larger reconstruction, and may keep part of the boundary. This sort missed its lab check, of clean boundaries in metals. The median of three of our higher-energy boundaries stood for a polycrystal. The energies were measured hot, and ours are at 0 K. Works of separation are unchecked."}], "members": [{"member": "Ag", "r²SCAN": 1.8, "PBEsol": 1.97, "RPBE": 1.07}, {"member": "Al", "r²SCAN": 1.73, "PBEsol": 1.85, "RPBE": 1.41}, {"member": "Au", "r²SCAN": 1.72, "PBEsol": 1.96, "RPBE": 0.98}, {"member": "Co"}, {"member": "Cu", "r²SCAN": 3.04, "PBEsol": 3.2, "RPBE": 2.14}, {"member": "Ir", "r²SCAN": 4.74, "PBEsol": 5.06, "RPBE": 3.88}, {"member": "Ni"}, {"member": "Pd"}, {"member": "Pt"}, {"member": "Rh", "r²SCAN": 4.0, "PBEsol": 4.28, "RPBE": 3.12}]}, {"quantity": "the excess volume, in Å³/Å²", "methods_and_checks": [{"for": ["Ag", "Al", "Au", "Cu", "Ir", "Rh"], "about": "DFT at 0 K in the DFT code, on the lowest form that a search with potentials found, but for any that was set aside. r²SCAN relaxed it, and PBEsol and RPBE are single points, scaled to their own bulk volumes. The parted faces keep the boundary's repeat, with no larger reconstruction, and may keep part of the boundary. This sort missed its lab check, of clean boundaries in metals. The median of three of our higher-energy boundaries stood for a polycrystal. The energies were measured hot, and ours are at 0 K. Works of separation are unchecked."}, {"for": ["Co", "Ni", "Pd", "Pt"], "about": "DFT at 0 K in the DFT code, on the lowest form that a search with potentials found, but for any that was set aside. The parted faces keep the boundary's repeat, with no larger reconstruction, and may keep part of the boundary. This sort missed its lab check, of clean boundaries in metals. The median of three of our higher-energy boundaries stood for a polycrystal. The energies were measured hot, and ours are at 0 K. Works of separation are unchecked."}], "members": [{"member": "Ag", "r²SCAN": 0.3}, {"member": "Al", "r²SCAN": 0.32}, {"member": "Au", "r²SCAN": 0.3}, {"member": "Co"}, {"member": "Cu", "r²SCAN": 0.26}, {"member": "Ir", "r²SCAN": 0.32}, {"member": "Ni"}, {"member": "Pd"}, {"member": "Pt"}, {"member": "Rh", "r²SCAN": 0.22}]}]}